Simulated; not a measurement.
{"material": "TaNi₂Ga on Si(111)", "family": "metallic compounds on silicon and germanium", "design": {"semiconductor": "Si", "face": "(111)", "contact": "TaNi2Ga"}, "name": "TaNi₂Ga on Si(111)", "semiconductor": "Si", "semiconductor_face": "(111)", "contact": "TaNi2Ga", "contact_structure": "relaxed from COD 1522471", "contact_space_group": "Fm-3m", "spin": "none, so any magnetic order is left out", "terminating_element": null, "segregated_element": null, "method": "Periodic cells of alternating semiconductor and contact, each with two interfaces and its own orientation of the contact, which takes the strain. The learned potential PET-MAD chose each cell's endings and arrangement. Our DFT code then relaxed all but the semiconductor's middle in r²SCAN (with that build's own PAW datasets, at 480 eV). That build's own runs of the bulk crystals set its energies and levels against tables of the crystals' lattices, energies of formation and HSE06 band edges. Those tables and the comparison with measurements were made beforehand, with older builds of our DFT code. The potential searched the cell twice, on slabs with 6 and with 12 Å of the contact, and the first structure was kept unless the second was over 0.02 J/m² lower by that potential. A barrier joins r²SCAN's Fermi level to the bulk's HSE06 band edges through the electrostatic potential in that middle, with spin–orbit coupling in the valence edge. It and the interface energy are means of the cell's two interfaces. The interface energy is against the bulk semiconductor and the strained contact, whose strain energy is the learned potential's, at the chemical potentials given, which are in the middle of any range that is left free, and against the pure element for any added atoms. That with no reservoir has each cell at the potentials that favour it least, of those that the two crystals allow. A relaxation has settled once its forces are under 0.12 eV/Å and the next step promises under 0.03 eV, or once they are under 0.35 eV/Å and two steps have gained under 0.03 eV.", "check_against_measurements": {"summary": "This method failed its comparison with measurements on such contacts. Against published barriers of 12 compound contacts on Si and Ge, half of them sputtered nitrides and most with one reading, it was 0.30 eV off (root mean square). The difference between two contacts was 0.36 eV off, which is worse than the 0.26 eV of predicting none, and had the right sign in only 7 of 18 pairs that differ by 0.2 eV or more. Three of the nitrides, including the worst miss, had an amorphous layer at the interface, which the calculation lacks, but it fails without them too. SiGe and interface energies are unchecked. So these values are this method's, and aren't known to be a real contact's.", "properties": {}}, "notes": ["every interface is clean and at 0 K; the search lets the outer 3 to 4 Å of each crystal mix, which for a reactive metal can take up most or all of the contact, as that may be only 11 Å thick", "the search is short and can miss the lowest arrangement, and the barriers have no image lowering or band bending", "the k-mesh is shifted to leave out the zone's centre, so states at a band's very edge aren't sampled; a negative barrier means that the Fermi level lies in the band, and its size is rough", "VASP supplied the band edges' small steps from the k-mesh to the true extrema, and the spin–orbit shift"], "caution": "Some of these results are doubtful; see the notes after them.", "electron_barrier_eV": 0.57, "hole_barrier_eV": 0.55, "hse06_band_gap_eV": 1.12, "interface_energy_J_per_m2": -0.0, "interface_energy_with_no_reservoir_J_per_m2": 0.53, "values_are": "means over the cells", "cells_without_a_result": 0, "barrier_standard_error_eV": 0.14, "barrier_standard_error_is": "from the 0.14 eV by which such a contact's cells usually scatter", "chemical_potentials_against_the_elements_eV": {"Si": 0.0, "Ta": -0.49, "Ni": -0.25, "Ga": -0.49}, "cells": [{"contact_face": "(111)", "contact_strains_percent": [6.1, 6.1], "area_angstrom2": 51.3, "formula": "Ga9Ni28Si65Ta12", "electron_barrier_eV": 0.57, "hole_barrier_eV": 0.55, "interface_energy_J_per_m2": -0.0, "rough_electron_barriers_at_the_semiconductors_upper_and_lower_faces_from_the_field_in_its_middle_eV": [0.5, 0.63], "depth_of_the_deepest_atom_whose_bonding_differs_from_the_bulks_angstrom": 3.9, "k_mesh": [4, 4, 1], "largest_force_eV_per_angstrom": 0.054, "relaxation_settled": true, "thickest_mixed_layer_angstrom": 3.4, "contact_atoms": 49, "contact_atoms_over_3.6_angstrom_from_the_semiconductors": 17, "structure_from_the_learned_potential": {"lattice_angstrom": [[7.693, -0.0, 0.0], [-3.846, 6.662, 0.0], [-3.054, 2.087, 37.002]], "species": ["Ni", "Ni", "Ni", "Ga", "Ga", "Ga", "Ni", "Ni", "Si", "Ta", "Ta", "Ta", "Ni", "Ni", "Ni", "Ni", "Si", "Ni", "Si", "Si", "Si", "Si", "Ni", "Si", "Si", "Si", "Si", "Si", "Si", "Si", "Si", "Si", "Si", "Si", "Si", "Si", "Si", "Si", "Si", "Si", "Si", "Si", "Si", "Si", "Si", "Si", "Si", "Si", "Si", "Si", "Si", "Si", "Si", "Si", "Si", "Si", "Si", "Si", "Si", "Si", "Si", "Si", "Si", "Si", "Si", "Si", "Si", "Si", "Si", "Si", "Si", "Si", "Si", "Si", "Si", "Ni", "Si", "Si", "Si", "Ni", "Ni", "Si", "Ni", "Ta", "Si", "Si", "Ni", "Ta", "Ta", "Si", "Ni", "Ni", "Ni", "Ga", "Ga", "Ga", "Ni", "Ni", "Ni", "Ta", "Ta", "Ta", "Ni", "Ni", "Ni", "Ga", "Ga", "Ga", "Ni", "Ni", "Ni", "Ta", "Ta", "Ta"], "cartesian_positions_angstrom": [[0.317, 5.962, -15.424], [4.117, 4.023, -15.277], [0.098, 1.886, -15.087], [5.222, 1.724, -15.073], [-2.307, 6.127, -14.527], [1.048, 4.04, -13.967], [3.225, 2.677, -13.441], [6.582, 0.331, -13.663], [3.649, 4.958, -13.22], [-1.769, 3.343, -13.145], [0.061, 6.776, -13.119], [0.866, 1.622, -12.486], [5.9, 1.222, -11.501], [0.035, 4.179, -11.686], [-1.938, 5.701, -11.876], [1.984, 5.504, -11.761], [3.718, 1.966, -11.311], [3.934, 4.165, -11.182], [3.819, 6.486, -10.726], [-1.731, 3.337, -10.549], [0.084, 6.197, -10.568], [1.843, 3.398, -10.552], [2.052, 0.901, -10.09], [3.86, 6.664, -8.337], [-1.901, 3.341, -8.22], [3.826, 0.002, -8.262], [1.911, 3.388, -8.211], [5.782, 1.111, -7.493], [1.9, 1.149, -7.493], [3.866, 4.468, -7.462], [-0.016, 4.464, -7.422], [1.923, 1.11, -5.104], [-0.0, 4.442, -5.104], [5.77, 1.11, -5.104], [3.846, 4.442, -5.104], [3.846, 2.221, -4.318], [1.923, 5.552, -4.318], [-0.0, 2.221, -4.318], [-1.923, 5.552, -4.318], [3.846, 2.221, -1.963], [1.923, 5.552, -1.963], [-0.0, 2.221, -1.963], [-1.923, 5.552, -1.963], [-1.923, 3.331, -1.178], [-3.846, 6.662, -1.178], [1.923, 3.331, -1.178], [0.0, 6.662, -1.178], [-1.923, 3.331, 1.178], [-3.846, 6.662, 1.178], [1.923, 3.331, 1.178], [0.0, 6.662, 1.178], [0.0, 4.442, 1.963], [1.923, 1.11, 1.963], [3.846, 4.442, 1.963], [5.77, 1.11, 1.963], [0.0, 4.442, 4.318], [1.923, 1.11, 4.318], [3.846, 4.442, 4.318], [5.77, 1.11, 4.318], [1.923, 5.552, 5.104], [3.846, 2.221, 5.104], [-1.923, 5.552, 5.104], [0.0, 2.221, 5.104], [-1.963, 5.543, 7.418], [1.911, 5.542, 7.457], [0.056, 2.238, 7.477], [3.853, 2.217, 7.515], [-0.04, 6.618, 8.199], [-1.88, 3.334, 8.216], [7.666, 0.005, 8.249], [1.963, 3.368, 8.347], [-0.54, 6.126, 10.416], [-1.5, 3.734, 10.489], [7.435, -0.008, 10.607], [1.987, 3.389, 10.744], [0.061, 2.105, 11.322], [4.176, 4.451, 11.614], [2.084, 1.108, 11.572], [1.524, 6.298, 11.728], [0.142, 4.52, 11.884], [-1.768, 3.137, 12.702], [4.381, 1.5, 12.794], [2.334, 4.383, 12.893], [0.036, 0.029, 13.27], [-1.401, 5.456, 13.403], [0.597, 2.811, 13.404], [2.439, 1.195, 13.808], [1.064, 6.004, 14.444], [4.298, 4.049, 14.515], [5.984, 1.807, 14.641], [1.916, 3.495, 15.129], [0.389, 1.668, 15.322], [-1.555, 6.047, 15.585], [3.396, 1.635, 15.989], [3.637, 6.215, 16.034], [-0.214, 4.134, 16.232], [5.033, 4.276, 17.086], [0.783, 6.393, 17.081], [1.295, 2.045, 17.411], [-1.648, 6.421, 18.135], [6.086, 1.898, 17.322], [2.474, 4.188, 17.428], [3.713, 1.953, 18.37], [-0.512, 4.036, 18.654], [3.316, 6.354, 18.385], [4.813, 3.848, 19.47], [0.98, 5.752, 19.396], [0.261, 1.733, 19.418], [-1.49, 5.896, 20.614], [5.71, 1.314, 19.938], [1.953, 3.273, 19.673], [3.498, 1.499, 20.894], [-0.46, 3.761, 21.334], [3.564, 6.042, 20.905]]}, "structure_relaxed_in_r2scan": {"lattice_angstrom": [[7.693, 0.0, 0.0], [-3.846, 6.662, 0.0], [-2.942, 2.119, 36.996]], "species": ["Ni", "Ni", "Ni", "Ga", "Ga", "Ga", "Ni", "Ni", "Si", "Ta", "Ta", "Ta", "Ni", "Ni", "Ni", "Ni", "Si", "Ni", "Si", "Si", "Si", "Si", "Ni", "Si", "Si", "Si", "Si", "Si", "Si", "Si", "Si", "Si", "Si", "Si", "Si", "Si", "Si", "Si", "Si", "Si", "Si", "Si", "Si", "Si", "Si", "Si", "Si", "Si", "Si", "Si", "Si", "Si", "Si", "Si", "Si", "Si", "Si", "Si", "Si", "Si", "Si", "Si", "Si", "Si", "Si", "Si", "Si", "Si", "Si", "Si", "Si", "Si", "Si", "Si", "Si", "Ni", "Si", "Si", "Si", "Ni", "Ni", "Si", "Ni", "Ta", "Si", "Si", "Ni", "Ta", "Ta", "Si", "Ni", "Ni", "Ni", "Ga", "Ga", "Ga", "Ni", "Ni", "Ni", "Ta", "Ta", "Ta", "Ni", "Ni", "Ni", "Ga", "Ga", "Ga", "Ni", "Ni", "Ni", "Ta", "Ta", "Ta"], "cartesian_positions_angstrom": [[0.207, 5.96, -15.387], [4.019, 4.068, -15.265], [-0.002, 1.862, -15.118], [5.131, 1.71, -15.067], [-2.325, 6.155, -14.53], [1.026, 4.006, -14.005], [3.225, 2.677, -13.44], [6.556, 0.287, -13.674], [3.691, 4.978, -13.155], [-1.79, 3.324, -13.183], [0.072, 6.79, -13.09], [0.884, 1.608, -12.507], [5.97, 1.28, -11.516], [0.066, 4.124, -11.727], [-1.932, 5.675, -11.866], [1.98, 5.539, -11.706], [3.769, 1.987, -11.308], [3.928, 4.186, -11.139], [3.85, 6.521, -10.693], [-1.717, 3.389, -10.557], [0.051, 6.132, -10.573], [1.861, 3.37, -10.554], [2.139, 0.902, -10.023], [3.873, 6.655, -8.318], [-1.891, 3.349, -8.227], [3.845, 0.004, -8.277], [1.902, 3.377, -8.22], [5.792, 1.114, -7.5], [1.905, 1.146, -7.482], [3.859, 4.456, -7.468], [-0.01, 4.472, -7.419], [1.923, 1.11, -5.104], [0.0, 4.442, -5.104], [5.77, 1.11, -5.104], [3.846, 4.442, -5.104], [3.846, 2.221, -4.318], [1.923, 5.552, -4.318], [0.0, 2.221, -4.318], [-1.923, 5.552, -4.318], [3.846, 2.221, -1.963], [1.923, 5.552, -1.963], [0.0, 2.221, -1.963], [-1.923, 5.552, -1.963], [-1.923, 3.331, -1.178], [-3.846, 6.662, -1.178], [1.923, 3.331, -1.178], [0.0, 6.662, -1.178], [-1.923, 3.331, 1.178], [-3.846, 6.662, 1.178], [1.923, 3.331, 1.178], [0.0, 6.662, 1.178], [0.0, 4.442, 1.963], [1.923, 1.11, 1.963], [3.846, 4.442, 1.963], [5.77, 1.11, 1.963], [0.0, 4.442, 4.318], [1.923, 1.11, 4.318], [3.846, 4.442, 4.318], [5.77, 1.11, 4.318], [1.923, 5.552, 5.104], [3.846, 2.221, 5.104], [-1.923, 5.552, 5.104], [0.0, 2.221, 5.104], [-1.939, 5.528, 7.42], [1.926, 5.548, 7.459], [0.064, 2.232, 7.485], [3.845, 2.219, 7.511], [-0.025, 6.626, 8.204], [-1.88, 3.316, 8.224], [7.688, -0.006, 8.255], [1.963, 3.376, 8.356], [-0.527, 6.108, 10.416], [-1.501, 3.735, 10.488], [7.523, -0.076, 10.624], [1.972, 3.365, 10.746], [0.044, 2.08, 11.287], [4.206, 4.399, 11.682], [2.092, 1.101, 11.555], [1.551, 6.252, 11.744], [0.12, 4.509, 11.913], [-1.774, 3.086, 12.706], [4.39, 1.444, 12.86], [2.318, 4.311, 12.848], [0.007, 0.006, 13.262], [-1.4, 5.458, 13.392], [0.584, 2.762, 13.389], [2.408, 1.179, 13.803], [1.116, 5.964, 14.445], [4.289, 4.084, 14.508], [5.947, 1.821, 14.686], [1.937, 3.481, 15.101], [0.362, 1.715, 15.346], [-1.518, 6.022, 15.57], [3.356, 1.646, 15.988], [3.679, 6.255, 16.037], [-0.182, 4.148, 16.253], [5.04, 4.31, 17.086], [0.796, 6.434, 17.041], [1.246, 2.106, 17.437], [-1.651, 6.461, 18.088], [6.076, 1.951, 17.328], [2.486, 4.205, 17.388], [3.67, 1.922, 18.364], [-0.532, 4.055, 18.666], [3.267, 6.414, 18.354], [4.803, 3.839, 19.45], [0.961, 5.792, 19.384], [0.261, 1.746, 19.454], [-1.526, 5.943, 20.551], [5.699, 1.332, 19.931], [1.944, 3.317, 19.666], [3.479, 1.539, 20.888], [-0.44, 3.864, 21.349], [3.568, 6.049, 20.898]]}}], "notes_on_the_results": {"notes": ["in the cell part of the thin contact has sheared or left its crystal's sites, and the interface energy includes what that gained", "in its cell the two crystals have mixed, so the interface isn't abrupt: the barrier there is that of the mixed layer found, and not of the contact's own crystal and face, and the interface energy includes the heat of that reaction, as far as this thin cell and short search let it go", "the search could add or remove atoms at the chemical potentials given, as if from a reservoir, and the interface energy includes what that gained; had the two crystals been their only source, with pure elements left over, the same cells would give 0.53 J/m², or less if those elements reacted in turn"]}, "run_times": ["structure search with the learned potential PET-MAD (101 atoms): 752 s on 16 vCPUs (AMD EPYC).", "structure search with the learned potential PET-MAD (114 atoms): 672 s on 16 vCPUs (Intel Xeon).", "r²SCAN relaxation of a contact's cell in our DFT code (114 atoms): 288 s on 16 vCPUs (Intel Xeon).", "r²SCAN single point of a contact's cell in our DFT code (114 atoms): 77 s on 16 vCPUs (Intel Xeon).", "r²SCAN single point of the bulk semiconductor in our DFT code (2 atoms): 6 s on 16 vCPUs (AMD EPYC).", "r²SCAN single points of the bulk references in our DFT code, 3 runs (1 to 2 atoms): 3 to 4 s each on 16 vCPUs (AMD EPYC).", "r²SCAN single points of the bulk references in our DFT code, 2 runs (4 atoms): 6 to 12 s each on 8 vCPUs (AMD EPYC, Intel Xeon)."]}